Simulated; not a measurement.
{"formula": "Mg4Au5Al", "space_group": "P4/mmm", "property": "plasma frequency and Fermi velocity", "method": {"name": "r²SCAN", "program": "The DFT code and BoltzTraP2 26.3.1", "known_error": "In our tests on 28 metals, its plasma frequencies missed the measured ones by 13% in the median and were mostly too high, most of all in the magnets Fe and FeSn, at 1.7 and 2.6 times the measured."}, "notes": ["BoltzTraP2 interpolated the bands from 814 irreducible k-points. The sums over the Fermi surface are at 300 K, without spin–orbit coupling. The plasma frequency is Drude's, unscreened. All electrons are taken to have one mean free path λ, which isn't calculated. Correlations that make electrons heavier are left out."], "structure": {"cell": {"a": 3.227, "c": 16.519}, "sites": [["Mg", "2g", 0, 0, 0.1012], ["Mg", "2g", 0, 0, 0.3035], ["Au", "1c", 0.5, 0.5, 0], ["Au", "2h", 0.5, 0.5, 0.2024], ["Au", "2h", 0.5, 0.5, 0.4088], ["Al", "1b", 0, 0, 0.5]], "relaxed_in": "r²SCAN", "starting_structure": "a calculated one from the Alexandria database"}, "values": {"plasma_frequency_eV": 7.86, "rms_fermi_velocity_1e5_m_per_s": 12.4, "resistivity_times_mean_free_path_1e-16_ohm_m2": 10.2, "lowest_plasma_frequency_eV": 7.05, "highest_plasma_frequency_eV": 8.23, "resistivity_times_mean_free_path_along_best_axis_1e-16_ohm_m2": 9.38, "resistivity_times_mean_free_path_along_worst_axis_1e-16_ohm_m2": 12.5}, "ground_state": {"method": "r²SCAN", "program": "dft", "energy_above_hull_meV_per_atom": 25, "magnetic_order": "none"}, "notes_on_the_results": {"notes": ["The plasma frequency is 8.23 eV in the ab plane and 7.05 along c, with a root mean square of 7.86. On their own k-mesh, these sums have 0.26 states per eV and atom at the Fermi level.", "The resistivity times λ is 9.38 × 10⁻¹⁶ Ω m² in the ab plane and 12.5 along c, with a harmonic mean of 10.2."]}, "run_times": {"this_property": ["r²SCAN single point with band energies (10 atoms, 288 k-points, bands at 56 k-points): 18 s on 4 vCPUs (AMD EPYC).", "r²SCAN single point with band energies, 6 runs (10 atoms, 288 k-points): from 10 s (bands at 132 k-points) to 25 s (bands at 814 k-points) on 16 vCPUs (AMD EPYC), summing to 98 s.", "BoltzTraP2, band interpolation and Boltzmann transport, 4 runs (10 atoms): from 13 s (6 bands, 304 irreducible k-points) to 18 s (7 bands, 814 irreducible k-points) on 4 vCPUs (AMD EPYC), summing to 65 s.", "Together these used 32 vCPU-minutes."]}}